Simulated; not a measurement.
{"formula": "Er5Mg24", "space_group": "I-43m", "property": "surface energy and work function", "of": {"face": "(2 1 1)", "terminations": ["2 Mg, with Er2Mg2 at 0.44 Å beneath it as cut", "Er, with 2 Mg at 0.32 Å beneath it as cut"]}, "method": {"name": "r²SCAN on a slab", "program": "our DFT code", "known_error": "In our r²SCAN tests, work functions were 0.2 eV too low on average and up to 0.7 (37 faces of 16 crystals), and five elements' mean surface energies within 21% of measurement; compounds' are untested."}, "notes": ["The surface stress is rough: in our test on one face of a metal, it went from 0.8 to 1.9 N/m with the mesh and the thickness.", "The cut breaks 24.1 Mg–Mg (2.86 to 3.40 Å), 18.3 Er–Mg (3.21 to 3.64 Å) and 1.3 Er–Er (3.61 Å) bonds per nm², for the two new faces together.", "The slab's two sides differ, so its energy and stress are their means, and any pair of numbers is in the order of the terminations.", "The slab is bare and stoichiometric. A learned potential (PET-OMat) chose its cut and starting positions, from which r²SCAN relaxed it, with its middle held. A reconstruction may have been missed, and no other thickness was tried.", "The remaining notes are on the crystal's structure and ground state.", "Er is calculated as trivalent, with its 4f electrons held in the core, so their moment and levels are left out. Its PAW file is pslibrary's, regenerated with an added f projector that was set by agreement with VASP."], "structure": {"cell": {"a": 11.189}, "sites": [["Er", "2a", 0, 0, 0], ["Er", "8c", 0.1864, 0.1864, 0.1864], ["Mg", "24g", 0.0902, 0.0902, 0.7189], ["Mg", "24g", 0.1436, 0.1436, 0.467]], "relaxed_in": "r²SCAN", "starting_structure": "a calculated one from the Materials Project", "slab": {"atoms": 87, "thickness_A": 13.7, "surface_cell": {"a": 9.69, "b": 15.82, "gamma": 90.0}}}, "values": {"mean_surface_energy_J_per_m2": 0.95, "work_function_eV": [3.4, 3.32], "mean_tensile_surface_stress_averaged_over_directions_N_per_m": 0.4, "outer_atoms_move_out_from_slab_middle_A": [{"Mg": -0.39}, {"Er": -0.3}]}, "ground_state": {"method": "r²SCAN", "program": "our DFT code", "energy_above_hull_meV_per_atom": 0, "magnetic_order_without_4f_moments": "none"}, "notes_on_the_results": {"notes": ["Another cut of this face gives 0.93 J/m², as the mean of its two sides."]}, "run_times": {"this_property": ["The learned potential PET-OMat, first guess at the structure, which DFT may not use (29 atoms): 8 s on 4 vCPUs (AMD EPYC).", "The learned potential PET-OMat, screening and relaxations of candidate slabs, 4 runs: from 46 s (at most 112 atoms, 1 face) to 2.6 min (at most 196 atoms, 4 faces) on 16 vCPUs, summing to 5.8 min.", "Our DFT code, r²SCAN relaxation in a fixed cell, 6 runs (cell with vacuum): from 43 s (58 atoms, 16 k-points, 4 steps) to 5.7 min (87 atoms, 12 k-points, 5 steps) on 16 vCPUs, summing to 15 min.", "Our DFT code, r²SCAN single point, 9 runs: from 65 s (58 atoms, 25 k-points, cell with vacuum) to 9.3 min (87 atoms, 24 k-points, cell with vacuum) on 16 vCPUs, summing to 33 min.", "Together these used 14 vCPU-hours.", "These runs were for 6 cuts of its faces together."]}}